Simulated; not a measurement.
{"formula": "Ce2NbReN6", "space_group": "P2_1/c", "property": "electric field gradients and quadrupole couplings", "method": {"name": "r²SCAN", "program": "dft", "known_error": "In our tests on 74 crystals, 83 quadrupole couplings of various elements lay typically 10% from the measured ones, and within 25% four times in five, though small ones can be far off."}, "notes": ["The gradients are for atoms at rest. Vzz is the tensor's principal value of largest size. A coupling is the size of eQVzz/h, for the isotope's tabulated quadrupole moment Q (Stone, IAEA, INDC(NDS)-0833, 2021). A site's number counts its element's sites in the structure's order. The gradients are calculated with harder PAW data than usual, which can change the gradients at elements other than Re by about a tenth.", "Spin–orbit coupling is left out, which can move the gradients at and beside Ce and Re. In our tests it moved some heavy elements' by next to nothing, and Bi's in Bi₂Se₃ by over half.", "The remaining notes are on the crystal's structure and ground state.", "r²SCAN leaves the 4f electron of trivalent Ce at the Fermi level, which can make an insulator a metal. A partly filled 4f shell has several states in r²SCAN, and a calculation can end in one that is up to 0.1 eV per atom above the lowest."], "caution": "Some of these results are doubtful; see the notes after them.", "values": {"sites": {"Ce": {"Vzz_1e21_V_per_m2": null}, "Nb": {"Vzz_1e21_V_per_m2": -2.91, "asymmetry": 0.3, "isotope": "93Nb", "quadrupole_coupling_size_MHz": 22.5, "highest_NQR_line_MHz": 3.72}, "Re": {"Vzz_1e21_V_per_m2": -7.96, "asymmetry": 0.15, "Vzz_axis": "at 45° to its shortest bond (to N)", "isotope": "187Re", "quadrupole_coupling_size_MHz": 373, "highest_NQR_line_MHz": 112}, "N1": {"Vzz_1e21_V_per_m2": 1.93, "asymmetry": 0.73, "isotope": "14N", "quadrupole_coupling_size_MHz": 0.955, "highest_NQR_line_MHz": 0.89}, "N2": {"Vzz_1e21_V_per_m2": 1.9, "asymmetry": 0.74, "isotope": "14N", "quadrupole_coupling_size_MHz": 0.94, "highest_NQR_line_MHz": 0.88}, "N3": {"Vzz_1e21_V_per_m2": -1.54, "asymmetry": 0.7, "isotope": "14N", "quadrupole_coupling_size_MHz": 0.759, "highest_NQR_line_MHz": 0.702}}}, "structure": {"cell": {"a": 5.526, "b": 5.626, "c": 9.626, "beta": 125.03}, "sites": [["Ce", "4e", 0.2455, 0.0495, 0.7498], ["Nb", "2a", 0, 0, 0], ["Re", "2d", 0.5, 0, 0.5], ["N", "4e", 0.1609, 0.1935, 0.4582], ["N", "4e", 0.2649, 0.704, 0.457], ["N", "4e", 0.3359, 0.0198, 0.2544]], "relaxed_in": "r²SCAN", "starting_structure": "a calculated one from the Alexandria database"}, "ground_state": {"method": "r²SCAN", "program": "dft", "energy_above_hull_meV_per_atom": 31, "magnetic_order": "none"}, "notes_on_the_results": {"notes": ["In 10²¹ V/m², Vzz comes out as +10.6 (asymmetry 0.95) at Ce. That isn't given as a value, since the f shell may be partly filled, and this calculation can't be relied on for which of its orbitals are filled.", "By Löwdin's projections, Re's d orbitals hold 5.04 electrons, and dxy + dx²−y² − (dxz + dyz)/2 − dz² is −0.10, with z along the axis of Vzz. These counts move charge from anions to cations, so they compare only between sites with like neighbours, and to about 0.03 electron. A positive imbalance makes Vzz more positive, but uneven p orbitals, which aren't counted, often outweigh it.", "At Nb, N1, N2 and N3, a coarser mesh of k-points may change the gradient by up to a quarter, or by 0.04 × 10²¹ V/m² where it is small.", "Where the asymmetry is near 1, Vzz's sign and axis say little."]}, "run_times": {"this_property": ["r²SCAN single point with electric field gradients, 2 runs (20 atoms, 800 eV cutoff): 2.7 min (350 k-points) and 8.6 min (768 k-points) on 16 vCPUs (Intel Xeon).", "r²SCAN single point (20 atoms, 350 k-points): 58 s on 16 vCPUs (Intel Xeon).", "Together these used 3.3 vCPU-hours."]}}